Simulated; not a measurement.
{"formula": "Ni5Nb(PO4)6", "space_group": "R3", "property": "electric field gradients and quadrupole couplings", "method": {"name": "r²SCAN+U (U = 2.4 eV on Ni)", "program": "our DFT code", "known_error": "In our tests on 74 crystals, none a known magnet or with a U, 83 quadrupole couplings lay typically 10% from the measured ones, but small ones can be far off, and in four salts with nearly degenerate d orbitals Fe's Mössbauer splittings were mostly 1.6 to 3 times too large."}, "notes": ["The gradients are for atoms at rest. Vzz is the tensor's principal value of largest size. A coupling is the size of eQVzz/h, for the isotope's tabulated quadrupole moment Q (Stone, IAEA, INDC(NDS)-0833, 2021). A site's number counts its element's sites in the structure's order.", "The gradients are those of the magnetic state, whose order, uneven filling of the orbitals or slight distortion can give a site a gradient or an asymmetry that the structure's symmetry forbids. Where it makes a site's atoms differ, the largest is given. An NQR line leaves out the hyperfine field of that order, which would split it.", "The remaining notes are on the crystal's structure and ground state.", "In our tests on oxides of divalent Mn or Ni, the gap in r²SCAN with a U was mostly too narrow, by up to 1.8 eV.", "r²SCAN+U can choose the wrong magnetic order, or give one to a crystal that really has none."], "caution": "Some of these results are doubtful; see the notes after them.", "structure": {"cell": {"a": 8.572, "c": 20.43}, "sites": [["Ni", "3a", 0, 0, 0], ["Ni", "3a", 0, 0, 0.1373], ["Ni", "3a", 0, 0, 0.3596], ["Ni", "3a", 0, 0, 0.4988], ["Ni", "3a", 0, 0, 0.6387], ["Nb", "3a", 0, 0, 0.8544], ["P", "9b", 0.0065, 0.7068, 0.2464], ["P", "9b", 0.0334, 0.3636, 0.4116], ["O", "9b", -0.0013, 0.8256, 0.5705], ["O", "9b", 0.0093, 0.1938, 0.8058], ["O", "9b", 0.0208, 0.837, 0.9228], ["O", "9b", 0.0215, 0.8143, 0.3081], ["O", "9b", 0.1453, 0.679, 0.8541], ["O", "9b", 0.1584, 0.4454, 0.3529], ["O", "9b", 0.1587, 0.4886, 0.0939], ["O", "9b", 0.1762, 0.4725, 0.7342]], "relaxed_in": "r²SCAN+U (U = 2.4 eV on Ni)", "starting_structure": "a calculated one from the Alexandria database"}, "values": {"sites": {"Ni1": {"Vzz_1e21_V_per_m2": 0.122, "asymmetry": 0.0, "isotope": "61Ni", "quadrupole_coupling_size_MHz": 0.476, "highest_NQR_line_MHz": 0.238}, "Ni2": {"Vzz_1e21_V_per_m2": 0.68, "asymmetry": 0.0, "isotope": "61Ni", "quadrupole_coupling_size_MHz": 2.67, "highest_NQR_line_MHz": 1.33}, "Ni3": {"Vzz_1e21_V_per_m2": -0.68, "asymmetry": 0.0, "isotope": "61Ni", "quadrupole_coupling_size_MHz": 2.68, "highest_NQR_line_MHz": 1.34}, "Ni4": {"Vzz_1e21_V_per_m2": 0.062, "asymmetry": 0.0, "isotope": "61Ni", "quadrupole_coupling_size_MHz": 0.242, "highest_NQR_line_MHz": 0.121}, "Ni5": {"Vzz_1e21_V_per_m2": 0.24, "asymmetry": 0.0, "isotope": "61Ni", "quadrupole_coupling_size_MHz": 0.922, "highest_NQR_line_MHz": 0.461}, "Nb": {"Vzz_1e21_V_per_m2": -1.52, "asymmetry": 0.0, "Vzz_axis": "along c", "isotope": "93Nb", "quadrupole_coupling_size_MHz": 11.7, "highest_NQR_line_MHz": 1.96}, "P1": {"Vzz_1e21_V_per_m2": 2.9, "asymmetry": 0.58}, "P2": {"Vzz_1e21_V_per_m2": 4.02, "asymmetry": 0.19}, "O1": {"Vzz_1e21_V_per_m2": -9.37, "asymmetry": 0.84, "isotope": "17O", "quadrupole_coupling_size_MHz": 5.8, "highest_NQR_line_MHz": 1.57}, "O2": {"Vzz_1e21_V_per_m2": 9.12, "asymmetry": 0.18, "isotope": "17O", "quadrupole_coupling_size_MHz": 5.65, "highest_NQR_line_MHz": 1.68}, "O3": {"Vzz_1e21_V_per_m2": 9.48, "asymmetry": 0.62, "isotope": "17O", "quadrupole_coupling_size_MHz": 5.87, "highest_NQR_line_MHz": 1.65}, "O4": {"Vzz_1e21_V_per_m2": -12.2, "asymmetry": 0.2, "isotope": "17O", "quadrupole_coupling_size_MHz": 7.57, "highest_NQR_line_MHz": 2.25}, "O5": {"Vzz_1e21_V_per_m2": 8.32, "asymmetry": 0.95, "isotope": "17O", "quadrupole_coupling_size_MHz": 5.15, "highest_NQR_line_MHz": 1.37}, "O6": {"Vzz_1e21_V_per_m2": -9.82, "asymmetry": 0.58, "isotope": "17O", "quadrupole_coupling_size_MHz": 6.08, "highest_NQR_line_MHz": 1.72}, "O7": {"Vzz_1e21_V_per_m2": 9.44, "asymmetry": 0.66, "isotope": "17O", "quadrupole_coupling_size_MHz": 5.84, "highest_NQR_line_MHz": 1.64}, "O8": {"Vzz_1e21_V_per_m2": 9.54, "asymmetry": 0.54, "isotope": "17O", "quadrupole_coupling_size_MHz": 5.9, "highest_NQR_line_MHz": 1.69}}}, "ground_state": {"method": "r²SCAN+U", "program": "our DFT code", "energy_above_hull_meV_per_atom": 116, "magnetic_order": "antiferromagnetic"}, "notes_on_the_results": {"notes": ["By Löwdin's projections, Nb's d orbitals hold 2.92 electrons, and dxy + dx²−y² − (dxz + dyz)/2 − dz² is +0.03, with z along the axis of Vzz. These counts move charge from anions to cations, so they compare only between sites with like neighbours, and to about 0.03 electron. A positive imbalance makes Vzz more positive, but uneven p orbitals, which aren't counted, often outweigh it.", "The gradient at Ni1, Ni2, Ni3, Ni4 and Ni5 is less sure than the known error says. In our repeats of gradients over 0.3 × 10²¹ V/m² that passed our other checks, our DFT code's and VASP's sizes differed by over a quarter at 17 of 48 sites of Ni and 12 of 44 of Ir, against 4% of all others.", "Where the asymmetry is near 1, Vzz's sign and axis say little.", "The remaining notes are on the crystal's structure and ground state.", "The electrons with a U may settle in several states, and this is the lowest that a search found in this cell."]}, "run_times": {"this_property": ["Our DFT code, r²SCAN+U single point with electric field gradients (72 atoms, 49 k-points, spin-polarised): 2.1 min on 16 vCPUs (AMD EPYC).", "Our DFT code, r²SCAN+U single point (72 atoms, 49 k-points, spin-polarised): 2.4 min on 16 vCPUs (AMD EPYC).", "Together these used 73 vCPU-minutes."]}}